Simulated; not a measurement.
{"formula": "Hf2ON2", "space_group": "P1", "property": "electric field gradients and quadrupole couplings", "method": {"name": "r²SCAN", "program": "dft", "known_error": "In our tests on 74 crystals, 83 quadrupole couplings of various elements lay typically 10% from the measured ones, and within 25% four times in five, though small ones can be far off."}, "notes": ["The gradients are for atoms at rest. Vzz is the tensor's principal value of largest size. A coupling is the size of eQVzz/h, for the isotope's tabulated quadrupole moment Q (Stone, IAEA, INDC(NDS)-0833, 2021). A site's number counts its element's sites in the structure's order.", "Spin–orbit coupling is left out, which can move the gradients at and beside Hf. In our tests it moved some heavy elements' by next to nothing, and Bi's in Bi₂Se₃ by over half.", "The remaining notes are on the crystal's structure and ground state.", "The gap in r²SCAN is typically 20 to 30% too narrow, by our tests."], "caution": "Some of these results are doubtful; see the notes after them.", "structure": {"cell": {"a": 8.7, "b": 8.702, "c": 8.703, "alpha": 109.52, "beta": 109.36, "gamma": 109.45}, "sites": [["Hf", "1a", 0, 0, 0], ["Hf", "1a", 0.0058, 0.5064, 0.5041], ["Hf", "1a", 0.0449, 0.2821, 0.8274], ["Hf", "1a", 0.2334, 0.2582, 0.548], ["Hf", "1a", 0.2487, 0.0335, 0.7781], ["Hf", "1a", 0.2544, 0.5417, 0.3023], ["Hf", "1a", 0.2888, 0.8242, 0.0372], ["Hf", "1a", 0.4664, 0.7825, 0.75], ["Hf", "1a", 0.5027, 0.0713, 0.5673], ["Hf", "1a", 0.5104, 0.5772, 0.0725], ["Hf", "1a", 0.548, 0.2901, 0.3308], ["Hf", "1a", 0.7249, 0.7592, 0.5415], ["Hf", "1a", 0.7411, 0.0271, 0.2806], ["Hf", "1a", 0.7587, 0.5492, 0.7838], ["Hf", "1a", 0.8023, 0.3247, 0.0518], ["Hf", "1a", 0.9779, 0.7901, 0.2601], ["O", "1a", 0.2495, 0.574, 0.0541], ["O", "1a", 0.2942, 0.0889, 0.0642], ["O", "1a", 0.4768, 0.4861, 0.2705], ["O", "1a", 0.5314, 0.0781, 0.835], ["O", "1a", 0.7075, 0.519, 0.0121], ["O", "1a", 0.7924, 0.2987, 0.7786], ["O", "1a", 0.9785, 0.274, 0.5646], ["O", "1a", 0.9993, 0.0576, 0.2611], ["N", "1a", 0.0199, 0.2672, 0.063], ["N", "1a", 0.0278, 0.5835, 0.2998], ["N", "1a", 0.0315, 0.7666, 0.0316], ["N", "1a", 0.2119, 0.771, 0.7583], ["N", "1a", 0.2237, 0.9921, 0.5167], ["N", "1a", 0.2646, 0.5023, 0.5278], ["N", "1a", 0.3023, 0.3138, 0.8255], ["N", "1a", 0.4875, 0.3141, 0.5552], ["N", "1a", 0.4949, 0.8102, 0.516], ["N", "1a", 0.5171, 0.0283, 0.322], ["N", "1a", 0.5284, 0.7952, 0.0162], ["N", "1a", 0.7245, 0.7801, 0.8078], ["N", "1a", 0.7455, 0.2608, 0.241], ["N", "1a", 0.769, 0.8071, 0.3315], ["N", "1a", 0.7986, 0.5495, 0.5601], ["N", "1a", 0.9865, 0.0056, 0.7465]], "relaxed_in": "r²SCAN", "starting_structure": "a calculated one from the Materials Project"}, "values": {"sites": {"Hf1": {"Vzz_1e21_V_per_m2": -24.7, "asymmetry": 0.64, "isotope": "177Hf", "quadrupole_coupling_size_MHz": 2011, "highest_NQR_line_MHz": 412}, "Hf2": {"Vzz_1e21_V_per_m2": 25.4, "asymmetry": 0.81, "isotope": "177Hf", "quadrupole_coupling_size_MHz": 2073, "highest_NQR_line_MHz": 413}, "Hf3": {"Vzz_1e21_V_per_m2": -23.9, "asymmetry": 0.48, "isotope": "177Hf", "quadrupole_coupling_size_MHz": 1951, "highest_NQR_line_MHz": 408}, "Hf4": {"Vzz_1e21_V_per_m2": -22.7, "asymmetry": 0.51, "isotope": "177Hf", "quadrupole_coupling_size_MHz": 1846, "highest_NQR_line_MHz": 385}, "Hf5": {"Vzz_1e21_V_per_m2": 31.6, "asymmetry": 0.43, "isotope": "177Hf", "quadrupole_coupling_size_MHz": 2572, "highest_NQR_line_MHz": 541}, "Hf6": {"Vzz_1e21_V_per_m2": 28.7, "asymmetry": 0.57, "isotope": "177Hf", "quadrupole_coupling_size_MHz": 2339, "highest_NQR_line_MHz": 485}, "Hf7": {"Vzz_1e21_V_per_m2": -21.8, "asymmetry": 0.95, "isotope": "177Hf", "quadrupole_coupling_size_MHz": 1779, "highest_NQR_line_MHz": 344}, "Hf8": {"Vzz_1e21_V_per_m2": 26.3, "asymmetry": 0.8, "isotope": "177Hf", "quadrupole_coupling_size_MHz": 2145, "highest_NQR_line_MHz": 428}, "Hf9": {"Vzz_1e21_V_per_m2": 23.1, "asymmetry": 0.92, "isotope": "177Hf", "quadrupole_coupling_size_MHz": 1879, "highest_NQR_line_MHz": 366}, "Hf10": {"Vzz_1e21_V_per_m2": -29.0, "asymmetry": 0.28, "isotope": "177Hf", "quadrupole_coupling_size_MHz": 2366, "highest_NQR_line_MHz": 503}, "Hf11": {"Vzz_1e21_V_per_m2": -19.9, "asymmetry": 0.35, "isotope": "177Hf", "quadrupole_coupling_size_MHz": 1619, "highest_NQR_line_MHz": 343}, "Hf12": {"Vzz_1e21_V_per_m2": -14.8, "asymmetry": 0.92, "isotope": "177Hf", "quadrupole_coupling_size_MHz": 1207, "highest_NQR_line_MHz": 235}, "Hf13": {"Vzz_1e21_V_per_m2": 29.4, "asymmetry": 0.57, "isotope": "177Hf", "quadrupole_coupling_size_MHz": 2393, "highest_NQR_line_MHz": 495}, "Hf14": {"Vzz_1e21_V_per_m2": 29.1, "asymmetry": 0.62, "isotope": "177Hf", "quadrupole_coupling_size_MHz": 2373, "highest_NQR_line_MHz": 488}, "Hf15": {"Vzz_1e21_V_per_m2": -15.7, "asymmetry": 0.96, "isotope": "177Hf", "quadrupole_coupling_size_MHz": 1279, "highest_NQR_line_MHz": 247}, "Hf16": {"Vzz_1e21_V_per_m2": -10.5, "asymmetry": 0.17, "isotope": "177Hf", "quadrupole_coupling_size_MHz": 858, "highest_NQR_line_MHz": 183}, "O1": {"Vzz_1e21_V_per_m2": -1.87, "asymmetry": 0.63, "isotope": "17O", "quadrupole_coupling_size_MHz": 1.16, "highest_NQR_line_MHz": 0.325}, "O2": {"Vzz_1e21_V_per_m2": 1.93, "asymmetry": 0.73, "isotope": "17O", "quadrupole_coupling_size_MHz": 1.19, "highest_NQR_line_MHz": 0.33}, "O3": {"Vzz_1e21_V_per_m2": -1.76, "asymmetry": 0.94, "isotope": "17O", "quadrupole_coupling_size_MHz": 1.09, "highest_NQR_line_MHz": 0.291}, "O4": {"Vzz_1e21_V_per_m2": 1.94, "asymmetry": 0.75, "isotope": "17O", "quadrupole_coupling_size_MHz": 1.2, "highest_NQR_line_MHz": 0.331}, "O5": {"Vzz_1e21_V_per_m2": 1.98, "asymmetry": 0.96, "isotope": "17O", "quadrupole_coupling_size_MHz": 1.23, "highest_NQR_line_MHz": 0.327}, "O6": {"Vzz_1e21_V_per_m2": 2.0, "asymmetry": 0.86, "isotope": "17O", "quadrupole_coupling_size_MHz": 1.24, "highest_NQR_line_MHz": 0.335}, "O7": {"Vzz_1e21_V_per_m2": 2.03, "asymmetry": 0.81, "isotope": "17O", "quadrupole_coupling_size_MHz": 1.26, "highest_NQR_line_MHz": 0.344}, "O8": {"Vzz_1e21_V_per_m2": 2.09, "asymmetry": 0.97, "isotope": "17O", "quadrupole_coupling_size_MHz": 1.29, "highest_NQR_line_MHz": 0.343}, "N1": {"Vzz_1e21_V_per_m2": 1.3, "asymmetry": 0.83, "Vzz_axis": "at 40° to its shortest bond (to Hf)", "isotope": "14N", "quadrupole_coupling_size_MHz": 0.641, "highest_NQR_line_MHz": 0.613}, "N2": {"Vzz_1e21_V_per_m2": 1.54, "asymmetry": 0.13, "Vzz_axis": "at 71° to its shortest bond (to Hf)", "isotope": "14N", "quadrupole_coupling_size_MHz": 0.761, "highest_NQR_line_MHz": 0.595}, "N3": {"Vzz_1e21_V_per_m2": 1.16, "asymmetry": 0.78, "Vzz_axis": "at 74° to its shortest bond (to Hf)", "isotope": "14N", "quadrupole_coupling_size_MHz": 0.575, "highest_NQR_line_MHz": 0.543}, "N4": {"Vzz_1e21_V_per_m2": 1.12, "asymmetry": 0.93, "Vzz_axis": "at 26° to its shortest bond (to Hf)", "isotope": "14N", "quadrupole_coupling_size_MHz": 0.551, "highest_NQR_line_MHz": 0.542}, "N5": {"Vzz_1e21_V_per_m2": 1.18, "asymmetry": 0.28, "Vzz_axis": "at 71° to its shortest bond (to Hf)", "isotope": "14N", "quadrupole_coupling_size_MHz": 0.585, "highest_NQR_line_MHz": 0.48}, "N6": {"Vzz_1e21_V_per_m2": 1.18, "asymmetry": 0.76, "Vzz_axis": "at 63° to its shortest bond (to Hf)", "isotope": "14N", "quadrupole_coupling_size_MHz": 0.584, "highest_NQR_line_MHz": 0.548}, "N7": {"Vzz_1e21_V_per_m2": 1.43, "asymmetry": 0.47, "Vzz_axis": "at 33° to its shortest bond (to Hf)", "isotope": "14N", "quadrupole_coupling_size_MHz": 0.706, "highest_NQR_line_MHz": 0.612}, "N8": {"Vzz_1e21_V_per_m2": 1.64, "asymmetry": 0.62, "Vzz_axis": "at 78° to its shortest bond (to Hf)", "isotope": "14N", "quadrupole_coupling_size_MHz": 0.812, "highest_NQR_line_MHz": 0.735}, "N9": {"Vzz_1e21_V_per_m2": 1.26, "asymmetry": 0.25, "Vzz_axis": "at 55° to its shortest bond (to Hf)", "isotope": "14N", "quadrupole_coupling_size_MHz": 0.623, "highest_NQR_line_MHz": 0.507}, "N10": {"Vzz_1e21_V_per_m2": 1.74, "asymmetry": 0.55, "Vzz_axis": "at 61° to its shortest bond (to Hf)", "isotope": "14N", "quadrupole_coupling_size_MHz": 0.861, "highest_NQR_line_MHz": 0.765}, "N11": {"Vzz_1e21_V_per_m2": -1.15, "asymmetry": 0.79, "Vzz_axis": "at 62° to its shortest bond (to Hf)", "isotope": "14N", "quadrupole_coupling_size_MHz": 0.568, "highest_NQR_line_MHz": 0.539}, "N12": {"Vzz_1e21_V_per_m2": -1.18, "asymmetry": 0.71, "Vzz_axis": "at 41° to its shortest bond (to Hf)", "isotope": "14N", "quadrupole_coupling_size_MHz": 0.585, "highest_NQR_line_MHz": 0.542}, "N13": {"Vzz_1e21_V_per_m2": 1.48, "asymmetry": 0.99, "isotope": "14N", "quadrupole_coupling_size_MHz": 0.733, "highest_NQR_line_MHz": 0.731}, "N14": {"Vzz_1e21_V_per_m2": 1.25, "asymmetry": 0.06, "Vzz_axis": "at 71° to its shortest bond (to Hf)", "isotope": "14N", "quadrupole_coupling_size_MHz": 0.617, "highest_NQR_line_MHz": 0.472}, "N15": {"Vzz_1e21_V_per_m2": 1.83, "asymmetry": 0.39, "Vzz_axis": "at 65° to its shortest bond (to Hf)", "isotope": "14N", "quadrupole_coupling_size_MHz": 0.906, "highest_NQR_line_MHz": 0.766}, "N16": {"Vzz_1e21_V_per_m2": -0.98, "asymmetry": 0.64, "Vzz_axis": "at 63° to its shortest bond (to Hf)", "isotope": "14N", "quadrupole_coupling_size_MHz": 0.482, "highest_NQR_line_MHz": 0.438}}}, "ground_state": {"method": "r²SCAN", "program": "dft", "energy_above_hull_meV_per_atom": 0, "magnetic_order": "none"}, "notes_on_the_results": {"notes": ["By Löwdin's projections, N10's p orbital along the axis of Vzz holds 1.41 electrons, and the two across it 1.45 each on average; N15's p orbital along the axis of Vzz holds 1.41 electrons, and the two across it 1.45 each on average; N8's p orbital along the axis of Vzz holds 1.42 electrons, and the two across it 1.45 each on average. These counts move charge from anions to cations, so they compare only between sites with like neighbours, and to about 0.03 electron. In our tests an imbalance of under 0.2 electron followed the gradient poorly.", "Where the asymmetry is near 1, Vzz's sign and axis say little."]}, "run_times": {"this_property": ["r²SCAN single point with electric field gradients (40 atoms, 96 k-points): 97 s on 16 vCPUs (AMD EPYC).", "r²SCAN single point (40 atoms, 96 k-points): 2.6 min on 16 vCPUs (AMD EPYC).", "Together these used 68 vCPU-minutes."]}}